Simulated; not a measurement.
{"formula": "Hf7B4C4", "space_group": "Immm", "property": "orbital make-up of the electronic states", "method": {"name": "r²SCAN, with Löwdin's projections of the states", "program": "our DFT code", "known_error": "In our tests on 61 crystals, our DFT code and VASP agreed within 0.05 eV on a centre and 1 point on a share nine times in ten, but another choice of orbitals often changes a share by 10 to 60% of itself, and typically moves a centre by 0.1 eV, or by 0.3 for an early metal's d and 0.7 for a metal's p."}, "notes": ["Our DFT code projects the states on free atoms' orbitals, made orthogonal by Löwdin's method, and our own script averages over energy, so counts and shares are approximate.", "A shell's centre is the mean energy of the middle 80% of its filled states, over all its element's atoms, and its marks are the means around their 10% and 90% points. Its count includes its share of the bonds, so a formally empty shell has one too.", "Energies are from the Fermi level, and states are counted down to −17 eV. A shell may have gaps between its marks, so its centre is a mean and needn't be a level. Weight in a distant band can pull a mark far out, and the centre too.", "Densities of states are of both spins, and are converged to about 5%, except beside narrow peaks and in dips. Those at the Fermi level are averaged over about 0.1 eV, so beside a steep edge they take in its tail.", "The rest of the states lies in shells that aren't named, such as most elements' outer s, or in no orbital, as between the atoms. Most metals' empty p shells aren't projected on, so their neighbours' counts and shares take in part of that weight.", "These states are calculated without spin–orbit coupling, which would split Hf 5d."], "values": {"filled_shells": {"Hf 5d": {"electrons_per_atom": 2.8, "centre_eV": null, "lower_mark_eV": null, "upper_mark_eV": -1.1}, "B 2p": {"electrons_per_atom": 2.5, "centre_eV": null, "lower_mark_eV": null, "upper_mark_eV": -1.9}, "C 2p": {"electrons_per_atom": 3.4, "centre_eV": -3.21, "lower_mark_eV": -5.1, "upper_mark_eV": -1.7}}, "states_at_the_fermi_level_per_eV_per_atom": 0.15, "mean_states_per_eV_per_atom_in_ranges_from_the_fermi_level": {"−1.5 to 0 eV": 0.19, "−0.3 to 0 eV": 0.16, "0 to 0.3 eV": 0.16, "0 to 1.5 eV": 0.27}, "shares_at_the_fermi_level_percent": {"Hf 5d": 71, "C 2p": 16, "B 2p": 9, "the rest": 4}, "states_at_the_fermi_level_per_eV_per_atom_of_its_element": {"Hf 5d": 0.23, "B 2p": 0.051, "C 2p": 0.091}}, "structure": {"cell": {"a": 3.225, "b": 3.362, "c": 33.693}, "sites": [["Hf", "2a", 0, 0, 0], ["Hf", "4j", 0.5, 0, 0.0799], ["Hf", "4j", 0.5, 0, 0.2165], ["Hf", "4j", 0.5, 0, 0.3504], ["B", "4i", 0, 0, 0.4728], ["B", "4j", 0.5, 0, 0.4447], ["C", "4j", 0.5, 0, 0.146], ["C", "4j", 0.5, 0, 0.2849]], "relaxed_in": "r²SCAN", "starting_structure": "a calculated one, made by putting other elements into a structure from the Materials Project or the Crystallography Open Database and relaxing it with the learned potential PET-OMat"}, "ground_state": {"method": "r²SCAN", "program": "our DFT code", "energy_above_hull_meV_per_atom": 45, "magnetic_order": "none"}, "notes_on_the_results": {"notes": ["Part of Hf 5d lies far down, among the s bands, which pull its lower mark down to −9.6 eV, and can pull its centre too, which comes out at −3.68 eV, so neither is given as a value.", "Part of B 2p lies far down, among the s bands, which pull its lower mark down to −8.8 eV, and can pull its centre too, which comes out at −4.31 eV, so neither is given as a value.", "Within 1.5 eV of the Fermi level the density of states, per eV and atom and averaged over about 0.1 eV, is highest (0.38) at +0.95 eV. It stays above half of that from +0.33 to +1.48 eV. Within 1.5 eV of the Fermi level it is lowest (0.15) at the Fermi level."]}, "run_times": {"this_property": ["Our DFT code, r²SCAN single point with density of states (15 atoms, 11×11×11 k-mesh, 20×20×20 k-mesh for the density of states): 2.2 min on 16 vCPUs (AMD EPYC)."]}}